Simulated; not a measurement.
{"formula": "Mn2SiO4", "space_group": "Pnma", "property": "the elastic constants, and the bulk, shear and Young's moduli", "method": {"name": "small strains, starting from the crystal as relaxed in PBE", "program": "our DFT code", "run_in": "PBE", "as_run": ["Our DFT code strained the relaxed crystal, in PBE."], "in_general": "The cell is strained slightly along each independent direction, its atoms are relaxed, and the elastic constants are read from the stresses, in the ground state's own method and magnetic order. The moduli are Hill's means for a dense polycrystal at 0 K. They say how a perfect crystal gives at first, and nothing of when it yields or breaks. Our DFT code, VASP or ABINIT gives the forces and stresses, and our own scripts fit the constants to them. Outside our DFT code they also relax the atoms, and they correct VASP's stress for its cutoff."}, "notes": ["Our DFT code strained the relaxed crystal, in PBE."], "structure": {"cell": {"a": 10.634, "b": 6.291, "c": 4.93}, "sites": [["Mn", "4a", 0, 0, 0], ["Mn", "4c", 0.2168, 0.25, 0.4836], ["Si", "4c", 0.4032, 0.25, 0.926], ["O", "4c", 0.0477, 0.25, 0.7117], ["O", "4c", 0.4057, 0.25, 0.2578], ["O", "8d", 0.1641, 0.5395, 0.2853]], "relaxed_in": "PBE", "starting_structure": "a measured one from the Crystallography Open Database"}, "values": {"bulk_modulus_in_GPa": 115, "shear_modulus_in_GPa": 39, "Young's_modulus_in_GPa": 104}, "notes_on_the_results": {"notes": ["Elastic constants in GPa (atoms relaxed under strains of about 1%, x along a and y in the plane of a and b): C₁₁ = 144, C₁₂ = 83.8, C₁₃ = 74.8, C₂₂ = 191, C₂₃ = 87.0, C₃₃ = 225, C₄₄ = 37.0, C₅₅ = 39.0, C₆₆ = 22.8.", "A polycrystal, by Hill's mean: bulk modulus 115 GPa, shear modulus 38.6 GPa, Young's modulus 104 GPa, Poisson's ratio 0.35."]}, "run_times": {"this_calculation": ["Our DFT code, PBE relaxation in a fixed cell for the elastic constants, 7 runs (28 atoms, 60 k-points, spin-polarised): from 22 s (1 step) to 2.1 min (6 steps) on 16 vCPUs, summing to 8.0 min."]}}